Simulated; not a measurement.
{"formula": "Rb2AgNp3S8", "space_group": "P1", "property": "electric field gradients and quadrupole couplings", "method": {"name": "r²SCAN+rVV10", "program": "dft", "known_error": "In our tests on 74 crystals, none a known magnet or with a U, 83 quadrupole couplings lay typically 10% from the measured ones, but small ones can be far off, and in four salts with nearly degenerate d orbitals Fe's Mössbauer splittings were mostly 1.6 to 3 times too large."}, "notes": ["The gradients are for atoms at rest. Vzz is the tensor's principal value of largest size. A coupling is the size of eQVzz/h, for the isotope's tabulated quadrupole moment Q (Stone, IAEA, INDC(NDS)-0833, 2021). A site's number counts its element's sites in the structure's order.", "Spin–orbit coupling is left out, which can move the gradients at and beside Np. In our tests it moved some heavy elements' by next to nothing, and Bi's in Bi₂Se₃ by over half.", "The gradients are those of the magnetic state, whose order, uneven filling of the orbitals or slight distortion can give a site a gradient or an asymmetry that the structure's symmetry forbids. Where it makes a site's atoms differ, the largest is given. An NQR line leaves out the hyperfine field of that order, which would split it.", "The remaining notes are on the crystal's structure and ground state.", "A partly filled 5f shell has several states in r²SCAN, and a calculation can end in one that is up to 0.1 eV per atom above the lowest, with another gap and another ranking of the magnetic orders. An order of the 5f electrons can distort a crystal far more here than it really does: in our tests it strained a cubic one by 3.5%.", "The ground state's moments on neptunium are the spins alone, without the orbital moments that spin–orbit coupling brings. The real moments on neptunium, and their order, may be quite different, or they may vanish.", "r²SCAN puts the filled 5f levels of neptunium too high and the empty ones too low, so the real gap may be much wider than r²SCAN's.", "r²SCAN+rVV10 can choose the wrong magnetic order, or give one to a crystal that really has none."], "caution": "Some of these results are doubtful; see the notes after them.", "values": {"sites": {"Rb1": {"Vzz_1e21_V_per_m2": -4.08, "asymmetry": 0.15, "Vzz_axis": "at 44° to its shortest bond (to S)", "isotope": "87Rb", "quadrupole_coupling_size_MHz": 13.2, "highest_NQR_line_MHz": 6.62}, "Rb2": {"Vzz_1e21_V_per_m2": -4.69, "asymmetry": 0.01, "Vzz_axis": "at 45° to its shortest bond (to S)", "isotope": "87Rb", "quadrupole_coupling_size_MHz": 15.1, "highest_NQR_line_MHz": 7.57}, "Ag": {"Vzz_1e21_V_per_m2": 2.98, "asymmetry": 0.99}, "Np1": {"Vzz_1e21_V_per_m2": null}, "Np2": {"Vzz_1e21_V_per_m2": null}, "Np3": {"Vzz_1e21_V_per_m2": null}, "S1": {"Vzz_1e21_V_per_m2": 3.09, "asymmetry": 0.06, "isotope": "33S", "quadrupole_coupling_size_MHz": 5.19, "highest_NQR_line_MHz": 2.59}, "S2": {"Vzz_1e21_V_per_m2": 1.27, "asymmetry": 0.79, "isotope": "33S", "quadrupole_coupling_size_MHz": 2.13, "highest_NQR_line_MHz": 1.17}, "S3": {"Vzz_1e21_V_per_m2": -0.99, "asymmetry": 0.7, "isotope": "33S", "quadrupole_coupling_size_MHz": 1.67, "highest_NQR_line_MHz": 0.899}, "S4": {"Vzz_1e21_V_per_m2": 2.23, "asymmetry": 0.44, "isotope": "33S", "quadrupole_coupling_size_MHz": 3.74, "highest_NQR_line_MHz": 1.93}, "S5": {"Vzz_1e21_V_per_m2": 2.14, "asymmetry": 0.87, "isotope": "33S", "quadrupole_coupling_size_MHz": 3.6, "highest_NQR_line_MHz": 2.01}, "S6": {"Vzz_1e21_V_per_m2": 1.49, "asymmetry": 0.3, "isotope": "33S", "quadrupole_coupling_size_MHz": 2.5, "highest_NQR_line_MHz": 1.27}, "S7": {"Vzz_1e21_V_per_m2": 3.53, "asymmetry": 0.62, "isotope": "33S", "quadrupole_coupling_size_MHz": 5.93, "highest_NQR_line_MHz": 3.15}, "S8": {"Vzz_1e21_V_per_m2": 2.88, "asymmetry": 0.17, "isotope": "33S", "quadrupole_coupling_size_MHz": 4.83, "highest_NQR_line_MHz": 2.43}}}, "structure": {"cell": {"a": 7.861, "b": 7.936, "c": 8.073, "alpha": 103.75, "beta": 90.95, "gamma": 119.02}, "sites": [["Rb", "1a", 0, 0, 0], ["Rb", "1a", 0.3342, 0.676, 0.0106], ["Ag", "1a", 0.8656, 0.765, 0.486], ["Np", "1a", 0.4199, 0.3341, 0.5107], ["Np", "1a", 0.4215, 0.8402, 0.5198], ["Np", "1a", 0.916, 0.3343, 0.5088], ["S", "1a", 0.1125, 0.7229, 0.6893], ["S", "1a", 0.1375, 0.2549, 0.6945], ["S", "1a", 0.2217, 0.4442, 0.3233], ["S", "1a", 0.2314, 0.9548, 0.3346], ["S", "1a", 0.5992, 0.712, 0.7018], ["S", "1a", 0.6196, 0.2326, 0.7007], ["S", "1a", 0.685, 0.3915, 0.3092], ["S", "1a", 0.7195, 0.9429, 0.3342]], "relaxed_in": "r²SCAN+rVV10", "starting_structure": "a calculated one from the Alexandria database"}, "ground_state": {"method": "r²SCAN+rVV10", "program": "dft", "energy_above_hull_meV_per_atom": 113, "magnetic_order": "ferromagnetic", "kind_of_order_is_decided_in_this_method": false}, "notes_on_the_results": {"notes": ["In 10²¹ V/m², Vzz comes out as +16.6 (asymmetry 0.75) at Np1, +22.0 (asymmetry 0.35) at Np2 and +18.4 (asymmetry 0.80) at Np3. That isn't given as a value, since the f shell may be partly filled, and this calculation can't be relied on for which of its orbitals are filled.", "Where the asymmetry is near 1, Vzz's sign and axis say little.", "The remaining notes are on the crystal's structure and ground state.", "The crystal's relaxation began in space group R3m with 14 atoms in the primitive cell, and didn't keep that symmetry.", "The magnetic order is undecided, since an order that lay near or below parallel spins in rougher runs has no final run on this structure."]}, "run_times": {"this_property": ["r²SCAN+rVV10 single point with electric field gradients, with its SCF unconverged, 2 runs (28 atoms, 100 k-points, spin-polarised): 14 to 93 min each on 16 vCPUs.", "r²SCAN+rVV10 single point with electric field gradients (28 atoms, 100 k-points, spin-polarised): 69 min on 32 vCPUs (Intel Xeon).", "Together these used 66 vCPU-hours."]}}